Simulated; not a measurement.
{"material": "Pd₅In₃ on 4H-SiC(0001)", "family": "contacts to silicon carbide", "design": {"semiconductor": "4H-SiC", "face": "(0001)", "contact": "Pd5In3"}, "name": "Pd₅In₃ on 4H-SiC(0001)", "semiconductor": "4H-SiC", "semiconductor_face": "(0001)", "contact": "Pd5In3", "contact_structure": "relaxed from COD 1539292", "contact_space_group": "Pbam", "spin": "none, so any magnetic order is left out", "terminating_element": null, "segregated_element": null, "method": "Periodic cells of alternating semiconductor and contact, each with two interfaces and its own orientation of the contact, which takes the strain. The learned potential PET-MAD chose each cell's endings and arrangement. Our DFT code then relaxed all but the semiconductor's middle in r²SCAN (PAW, 480 eV). A barrier joins r²SCAN's Fermi level to the bulk's HSE06 band edges through the electrostatic potential in that middle, with spin–orbit coupling in the valence edge. It is the named face's, and the interface energy is the mean of that face's and the opposite one's. The interface energy is against the bulk semiconductor and the strained contact, whose strain energy is the learned potential's, at the chemical potentials given, and against the pure element for any added atoms. A relaxation has settled once its forces are under 0.12 eV/Å and the next step promises under 0.03 eV, or once they are under 0.35 eV/Å and two steps have gained under 0.03 eV.", "check_against_measurements": {"summary": "This method failed its comparison with measurements on such contacts. Against 8 published barriers of cleanly laid or reacted contacts on bare 6H-SiC, it was 0.39 eV off (root mean square), and 0.18 eV too high on average. Seven more, on oxygen-covered 3C-SiC, were 0.71 eV too low. Over all 15, the difference between two contacts was 0.51 eV off, which is worse than the 0.41 eV of predicting none, and had the right sign in only 12 of 23 pairs that differ by 0.2 eV or more. Most compounds, and interface energies, are unchecked. The calculated gaps are 0.11 to 0.14 eV under the measured ones in Hara's thesis (Kyoto University). So these values are this method's, and aren't known to be a real contact's.", "properties": {}}, "notes": ["with one cell, the barrier is that of the arrangement found, and another search could give a different one", "on this polar face the barrier is rough, as the potential's slope in the semiconductor's middle is followed in a straight line to the face", "every interface is clean and at 0 K; the search lets the outer 3 to 4 Å of each crystal mix, which for a reactive metal can take up most or all of the contact, as that may be only 11 Å thick", "the search is short and can miss the lowest arrangement, and the barriers have no image lowering or band bending", "the k-mesh is shifted to leave out the zone's centre, so states at a band's very edge aren't sampled; a negative barrier means that the Fermi level lies in the band, and its size is rough", "VASP supplied the band edges' small steps from the k-mesh to the true extrema, and the spin–orbit shift", "the search could add or remove outer atoms, so the element that meets the contact needn't be the one that usually ends this face"], "electron_barrier_eV": 1.59, "hole_barrier_eV": 1.54, "hse06_band_gap_eV": 3.14, "interface_energy_J_per_m2": 1.29, "values_are": "means over the cells", "cells_without_a_result": 0, "barrier_standard_error_eV": 0.27, "barrier_standard_error_is": "from the 0.27 eV by which such a contact's cells usually scatter", "chemical_potentials_against_the_elements_eV": {"Si": -0.36, "C": -0.36, "Pd": -0.47, "In": -0.78}, "cells": [{"contact_face": "(010)", "contact_strains_percent": [-3.4, -5.8], "area_angstrom2": 65.5, "formula": "C72In27Pd53Si81", "electron_barrier_eV": 1.59, "hole_barrier_eV": 1.54, "interface_energy_J_per_m2": 1.29, "rough_electron_barrier_at_the_opposite_face_eV": 1.29, "k_mesh": [6, 2, 1], "largest_force_eV_per_angstrom": 0.085, "relaxation_settled": true, "thickest_mixed_layer_angstrom": 0.4, "contact_atoms": 80, "contact_atoms_over_3.6_angstrom_from_the_semiconductors": 59, "structure_from_the_learned_potential": {"lattice_angstrom": [[0.0, 5.327, 0.0], [-12.303, 0.0, 0.0], [-1.335, -1.025, 44.905]], "species": ["Pd", "Pd", "In", "Pd", "In", "In", "Pd", "Pd", "In", "In", "In", "Pd", "Pd", "Pd", "Pd", "Pd", "Pd", "Pd", "Pd", "Si", "Si", "Si", "Si", "Si", "Si", "Si", "Si", "C", "C", "C", "C", "C", "C", "C", "C", "Si", "Si", "Si", "Si", "Si", "Si", "Si", "Si", "C", "C", "C", "C", "C", "C", "C", "C", "Si", "Si", "Si", "Si", "Si", "Si", "Si", "Si", "C", "C", "C", "C", "C", "C", "C", "C", "Si", "Si", "Si", "Si", "Si", "Si", "Si", "Si", "C", "C", "C", "C", "C", "C", "C", "C", "Si", "Si", "Si", "Si", "Si", "Si", "Si", "Si", "C", "C", "C", "C", "C", "C", "C", "C", "Si", "Si", "Si", "Si", "Si", "Si", "Si", "Si", "C", "C", "C", "C", "C", "C", "C", "C", "Si", "Si", "Si", "Si", "Si", "Si", "Si", "Si", "C", "C", "C", "C", "C", "C", "C", "C", "Si", "Si", "Si", "Si", "Si", "Si", "Si", "Si", "C", "C", "C", "C", "C", "C", "C", "C", "Si", "Si", "Si", "Si", "Si", "Si", "Si", "Si", "C", "C", "C", "C", "C", "C", "C", "C", "Si", "Si", "Si", "Si", "Si", "Si", "Si", "Si", "Pd", "Si", "Pd", "Pd", "Pd", "Pd", "Pd", "Pd", "In", "In", "In", "Pd", "Pd", "Pd", "Pd", "Pd", "In", "In", "Pd", "In", "Pd", "Pd", "Pd", "In", "In", "In", "Pd", "Pd", "Pd", "Pd", "Pd", "Pd", "In", "In", "In", "Pd", "Pd", "Pd", "Pd", "Pd", "Pd", "In", "In", "In", "Pd", "Pd", "Pd", "In", "In", "In", "Pd", "Pd", "Pd", "Pd", "Pd", "Pd", "In", "In", "In", "Pd", "Pd", "Pd"], "cartesian_positions_angstrom": [[-3.559, 2.041, -17.306], [-11.821, 2.045, -17.306], [-7.69, 4.676, -17.378], [-7.69, 2.047, -17.226], [-3.149, 4.7, -16.507], [-12.235, 4.704, -16.503], [-5.6, 0.386, -16.119], [-9.783, 0.386, -16.118], [-5.591, 3.016, -15.71], [-9.79, 3.017, -15.709], [-1.539, 1.927, -15.627], [-7.69, 4.359, -14.372], [-1.537, 4.11, -13.876], [-11.868, 1.958, -13.762], [-3.509, 1.958, -13.759], [-10.963, 4.657, -13.758], [-4.416, 4.654, -13.761], [-6.342, 1.483, -13.604], [-9.038, 1.484, -13.604], [-1.537, 2.323, -12.331], [-2.786, 0.162, -12.304], [-0.293, 0.164, -12.303], [-10.382, 2.867, -12.235], [-4.998, 2.866, -12.234], [-6.275, 4.948, -12.224], [-9.105, 4.949, -12.224], [-7.69, 2.867, -12.196], [-1.54, 2.666, -10.446], [-3.079, 0.003, -10.428], [-12.303, 0.003, -10.427], [-10.74, 2.668, -10.395], [-4.642, 2.668, -10.394], [-9.208, 5.315, -10.359], [-6.173, 5.315, -10.359], [-7.691, 2.657, -10.318], [-12.298, 1.782, -9.8], [-3.084, 1.782, -9.8], [-1.539, 4.437, -9.799], [-10.767, 4.446, -9.771], [-4.615, 4.446, -9.77], [-9.22, 1.76, -9.742], [-6.162, 1.76, -9.742], [-7.69, 4.429, -9.691], [-12.301, 1.777, -7.905], [-1.539, 4.434, -7.906], [-3.079, 1.777, -7.905], [-4.609, 4.44, -7.883], [-10.771, 4.44, -7.884], [-9.23, 1.769, -7.862], [-6.151, 1.769, -7.862], [-7.69, 4.438, -7.831], [-1.538, 0.887, -7.265], [-12.307, 3.549, -7.253], [-3.072, 3.549, -7.253], [-4.609, 0.886, -7.242], [-10.771, 0.886, -7.242], [-6.144, 3.548, -7.227], [-9.235, 3.548, -7.227], [-7.69, 0.888, -7.216], [-12.306, 3.55, -5.359], [-1.538, 0.888, -5.366], [-9.231, 3.551, -5.342], [-10.77, 0.886, -5.352], [-6.148, 3.551, -5.342], [-7.689, 0.891, -5.336], [-3.073, 3.55, -5.359], [-4.609, 0.886, -5.352], [-10.77, 4.438, -4.722], [-12.306, 1.775, -4.726], [-7.69, 4.439, -4.719], [-9.232, 1.774, -4.719], [-4.61, 4.438, -4.722], [-6.148, 1.775, -4.719], [-1.538, 4.44, -4.728], [-3.073, 1.775, -4.726], [-10.765, 4.44, -2.836], [-12.303, 1.776, -2.836], [-7.69, 4.44, -2.836], [-9.227, 1.776, -2.836], [-4.614, 4.44, -2.836], [-6.152, 1.776, -2.836], [-1.538, 4.44, -2.836], [-3.076, 1.776, -2.836], [-9.227, 5.327, -2.205], [-10.765, 2.664, -2.205], [-6.152, 5.327, -2.205], [-7.69, 2.664, -2.205], [-3.076, 5.327, -2.205], [-4.614, 2.664, -2.205], [0.0, 0.0, -2.205], [-1.538, 2.664, -2.205], [-9.227, 5.327, -0.312], [-10.765, 2.664, -0.312], [-6.152, 5.327, -0.312], [-7.69, 2.664, -0.312], [-3.076, 5.327, -0.312], [-4.614, 2.664, -0.312], [0.0, 0.0, -0.312], [-1.538, 2.664, -0.312], [-10.765, 4.44, 0.312], [-12.303, 1.776, 0.312], [-7.69, 4.44, 0.312], [-9.227, 1.776, 0.312], [-4.614, 4.44, 0.312], [-6.152, 1.776, 0.312], [-1.538, 4.44, 0.312], [-3.076, 1.776, 0.312], [-10.765, 4.44, 2.199], [-12.303, 1.776, 2.199], [-7.69, 4.44, 2.199], [-9.227, 1.776, 2.199], [-4.614, 4.44, 2.199], [-6.152, 1.776, 2.199], [-1.538, 4.44, 2.199], [-3.076, 1.776, 2.199], [-12.303, 3.552, 2.83], [-1.538, 0.888, 2.83], [-9.227, 3.552, 2.83], [-10.765, 0.888, 2.83], [-6.152, 3.552, 2.83], [-7.69, 0.888, 2.83], [-3.076, 3.552, 2.83], [-4.614, 0.888, 2.83], [-12.304, 3.554, 4.726], [-1.536, 0.89, 4.722], [-9.226, 3.552, 4.729], [-10.762, 0.888, 4.726], [-6.15, 3.552, 4.73], [-7.69, 0.885, 4.727], [-3.076, 3.552, 4.729], [-4.614, 0.89, 4.726], [-10.766, 4.439, 5.348], [-12.3, 1.776, 5.339], [-7.686, 4.437, 5.354], [-9.224, 1.777, 5.348], [-4.613, 4.445, 5.354], [-6.155, 1.774, 5.351], [-1.541, 4.445, 5.348], [-3.075, 1.773, 5.349], [-12.298, 1.778, 7.225], [-3.074, 1.776, 7.24], [-1.543, 4.453, 7.24], [-6.156, 1.771, 7.241], [-4.615, 4.454, 7.25], [-9.218, 1.78, 7.243], [-10.768, 4.434, 7.246], [-7.687, 4.435, 7.251], [-4.62, 2.671, 7.847], [-1.53, 2.674, 7.846], [-9.222, 5.333, 7.852], [-10.764, 2.648, 7.859], [-0.007, 5.338, 7.858], [-6.157, 5.329, 7.894], [-7.679, 2.66, 7.893], [-3.077, 5.331, 7.902], [-4.623, 2.675, 9.711], [-1.522, 2.681, 9.715], [-9.229, 5.327, 9.752], [-0.005, 0.009, 9.769], [-10.758, 2.609, 9.762], [-6.177, 5.318, 9.814], [-7.66, 2.646, 9.817], [-3.076, 5.332, 9.846], [-10.766, 4.431, 10.244], [-3.073, 1.823, 10.335], [-7.72, 4.429, 10.44], [-4.633, 4.424, 10.451], [-6.092, 1.764, 10.455], [-1.517, 4.428, 10.461], [-0.062, 1.768, 10.454], [-9.188, 1.752, 10.47], [-10.879, 3.031, 12.073], [-3.096, 2.72, 12.496], [-8.383, 4.107, 12.65], [-5.279, 1.504, 12.711], [-5.062, 4.113, 12.765], [-1.111, 4.084, 12.787], [-8.682, 1.493, 12.786], [-0.833, 1.455, 12.796], [-10.883, 0.062, 13.579], [-3.031, 0.168, 14.065], [-6.909, 0.156, 14.397], [-6.919, 2.785, 14.68], [-11.075, 2.596, 14.656], [-2.899, 2.759, 14.814], [-0.841, 1.13, 15.844], [-9.057, 1.086, 15.85], [-0.729, 3.865, 15.836], [-9.08, 3.788, 15.877], [-4.874, 1.118, 15.968], [-4.934, 3.816, 16.099], [-11.067, 4.811, 17.34], [-2.791, 4.793, 17.286], [-7.045, 4.821, 17.319], [-11.094, 2.085, 17.548], [-2.821, 2.08, 17.648], [-7.007, 2.093, 17.584], [-0.789, 3.435, 18.851], [-4.935, 3.414, 18.864], [-9.044, 3.431, 18.824], [-0.792, 0.77, 18.937], [-4.93, 0.755, 18.91], [-9.044, 0.777, 18.924], [-11.054, 4.747, 20.179], [-2.868, 4.749, 20.13], [-6.996, 4.747, 20.15], [-11.053, 2.14, 20.458], [-2.866, 2.141, 20.474], [-7.0, 2.136, 20.454], [-0.805, 3.749, 21.818], [-4.94, 3.747, 21.809], [-9.018, 3.748, 21.846], [-0.802, 1.092, 21.805], [-4.942, 1.09, 21.787], [-9.023, 1.094, 21.856], [-11.075, 0.027, 23.175], [-2.874, 0.026, 23.099], [-6.967, 0.027, 23.17], [-11.075, 2.747, 23.547], [-2.874, 2.747, 23.473], [-6.967, 2.747, 23.543], [-0.851, 1.391, 24.669], [-4.894, 1.388, 24.665], [-9.021, 1.427, 24.756], [-0.854, 4.057, 24.784], [-4.891, 4.054, 24.783], [-9.022, 4.089, 24.809], [-11.116, 0.096, 26.01], [-2.873, 0.038, 25.985], [-6.932, 0.092, 26.008], [-11.294, 2.747, 26.443], [-2.873, 2.698, 26.401], [-6.755, 2.743, 26.44]]}, "structure_relaxed_in_r2scan": {"lattice_angstrom": [[0.0, 5.327, 0.0], [-12.303, 0.0, 0.0], [-1.331, -1.021, 44.941]], "species": ["Pd", "Pd", "In", "Pd", "In", "In", "Pd", "Pd", "In", "In", "In", "Pd", "Pd", "Pd", "Pd", "Pd", "Pd", "Pd", "Pd", "Si", "Si", "Si", "Si", "Si", "Si", "Si", "Si", "C", "C", "C", "C", "C", "C", "C", "C", "Si", "Si", "Si", "Si", "Si", "Si", "Si", "Si", "C", "C", "C", "C", "C", "C", "C", "C", "Si", "Si", "Si", "Si", "Si", "Si", "Si", "Si", "C", "C", "C", "C", "C", "C", "C", "C", "Si", "Si", "Si", "Si", "Si", "Si", "Si", "Si", "C", "C", "C", "C", "C", "C", "C", "C", "Si", "Si", "Si", "Si", "Si", "Si", "Si", "Si", "C", "C", "C", "C", "C", "C", "C", "C", "Si", "Si", "Si", "Si", "Si", "Si", "Si", "Si", "C", "C", "C", "C", "C", "C", "C", "C", "Si", "Si", "Si", "Si", "Si", "Si", "Si", "Si", "C", "C", "C", "C", "C", "C", "C", "C", "Si", "Si", "Si", "Si", "Si", "Si", "Si", "Si", "C", "C", "C", "C", "C", "C", "C", "C", "Si", "Si", "Si", "Si", "Si", "Si", "Si", "Si", "C", "C", "C", "C", "C", "C", "C", "C", "Si", "Si", "Si", "Si", "Si", "Si", "Si", "Si", "Pd", "Si", "Pd", "Pd", "Pd", "Pd", "Pd", "Pd", "In", "In", "In", "Pd", "Pd", "Pd", "Pd", "Pd", "In", "In", "Pd", "In", "Pd", "Pd", "Pd", "In", "In", "In", "Pd", "Pd", "Pd", "Pd", "Pd", "Pd", "In", "In", "In", "Pd", "Pd", "Pd", "Pd", "Pd", "Pd", "In", "In", "In", "Pd", "Pd", "Pd", "In", "In", "In", "Pd", "Pd", "Pd", "Pd", "Pd", "Pd", "In", "In", "In", "Pd", "Pd", "Pd"], "cartesian_positions_angstrom": [[-3.556, 2.042, -17.31], [-11.825, 2.044, -17.314], [-7.69, 4.654, -17.389], [-7.691, 2.031, -17.237], [-3.148, 4.694, -16.491], [-12.232, 4.695, -16.504], [-5.609, 0.387, -16.146], [-9.774, 0.386, -16.146], [-5.578, 3.02, -15.688], [-9.805, 3.02, -15.69], [-1.536, 1.93, -15.613], [-7.693, 4.328, -14.396], [-1.538, 4.095, -13.838], [-11.862, 1.983, -13.768], [-3.515, 1.985, -13.769], [-10.985, 4.666, -13.759], [-4.395, 4.666, -13.759], [-6.349, 1.46, -13.609], [-9.029, 1.463, -13.609], [-1.538, 2.314, -12.317], [-2.778, 0.181, -12.294], [-0.298, 0.18, -12.294], [-10.364, 2.87, -12.237], [-5.015, 2.868, -12.237], [-6.258, 4.956, -12.216], [-9.121, 4.957, -12.216], [-7.688, 2.876, -12.198], [-1.538, 2.664, -10.437], [-3.078, 0.003, -10.42], [-12.302, 0.003, -10.421], [-10.736, 2.669, -10.398], [-4.644, 2.669, -10.397], [-9.206, 5.318, -10.356], [-6.174, 5.318, -10.355], [-7.69, 2.662, -10.316], [-12.295, 1.782, -9.801], [-3.085, 1.782, -9.801], [-1.538, 4.438, -9.796], [-10.765, 4.444, -9.772], [-4.615, 4.445, -9.772], [-9.216, 1.767, -9.746], [-6.164, 1.766, -9.746], [-7.69, 4.43, -9.688], [-12.3, 1.779, -7.9], [-1.538, 4.436, -7.899], [-3.079, 1.779, -7.9], [-4.61, 4.441, -7.879], [-10.77, 4.441, -7.879], [-9.23, 1.77, -7.859], [-6.15, 1.771, -7.858], [-7.69, 4.439, -7.826], [-1.538, 0.888, -7.269], [-12.307, 3.551, -7.256], [-3.073, 3.551, -7.256], [-4.609, 0.888, -7.245], [-10.77, 0.888, -7.245], [-6.144, 3.548, -7.231], [-9.235, 3.548, -7.231], [-7.69, 0.89, -7.22], [-12.305, 3.55, -5.357], [-1.538, 0.887, -5.364], [-9.233, 3.552, -5.341], [-10.769, 0.887, -5.349], [-6.147, 3.552, -5.341], [-7.69, 0.891, -5.334], [-3.074, 3.55, -5.357], [-4.61, 0.887, -5.349], [-10.77, 4.439, -4.724], [-12.306, 1.775, -4.728], [-7.69, 4.439, -4.721], [-9.231, 1.776, -4.72], [-4.609, 4.439, -4.724], [-6.148, 1.776, -4.72], [-1.538, 4.44, -4.73], [-3.073, 1.775, -4.728], [-10.765, 4.44, -2.836], [-12.303, 1.776, -2.836], [-7.69, 4.44, -2.836], [-9.227, 1.776, -2.836], [-4.614, 4.44, -2.836], [-6.152, 1.776, -2.836], [-1.538, 4.44, -2.836], [-3.076, 1.776, -2.836], [-9.227, 5.327, -2.205], [-10.765, 2.664, -2.205], [-6.152, 5.327, -2.205], [-7.69, 2.664, -2.205], [-3.076, 5.327, -2.205], [-4.614, 2.664, -2.205], [0.0, 0.0, -2.205], [-1.538, 2.664, -2.205], [-9.227, 5.327, -0.312], [-10.765, 2.664, -0.312], [-6.152, 5.327, -0.312], [-7.69, 2.664, -0.312], [-3.076, 5.327, -0.312], [-4.614, 2.664, -0.312], [0.0, 0.0, -0.312], [-1.538, 2.664, -0.312], [-10.765, 4.44, 0.312], [-12.303, 1.776, 0.312], [-7.69, 4.44, 0.312], [-9.227, 1.776, 0.312], [-4.614, 4.44, 0.312], [-6.152, 1.776, 0.312], [-1.538, 4.44, 0.312], [-3.076, 1.776, 0.312], [-10.765, 4.44, 2.199], [-12.303, 1.776, 2.199], [-7.69, 4.44, 2.199], [-9.227, 1.776, 2.199], [-4.614, 4.44, 2.199], [-6.152, 1.776, 2.199], [-1.538, 4.44, 2.199], [-3.076, 1.776, 2.199], [-12.303, 3.552, 2.83], [-1.538, 0.888, 2.83], [-9.227, 3.552, 2.83], [-10.765, 0.888, 2.83], [-6.152, 3.552, 2.83], [-7.69, 0.888, 2.83], [-3.076, 3.552, 2.83], [-4.614, 0.888, 2.83], [-12.307, 3.555, 4.721], [-1.538, 0.891, 4.717], [-9.227, 3.553, 4.722], [-10.763, 0.889, 4.721], [-6.15, 3.553, 4.725], [-7.69, 0.887, 4.721], [-3.078, 3.554, 4.726], [-4.615, 0.89, 4.718], [-10.768, 4.439, 5.346], [-12.303, 1.777, 5.34], [-7.687, 4.439, 5.352], [-9.224, 1.78, 5.347], [-4.614, 4.448, 5.356], [-6.153, 1.774, 5.349], [-1.543, 4.447, 5.349], [-3.077, 1.774, 5.349], [-12.301, 1.778, 7.218], [-3.075, 1.774, 7.232], [-1.544, 4.452, 7.236], [-6.154, 1.774, 7.23], [-4.616, 4.454, 7.243], [-9.222, 1.784, 7.234], [-10.77, 4.437, 7.235], [-7.689, 4.44, 7.24], [-4.619, 2.673, 7.848], [-1.534, 2.673, 7.847], [-9.227, 5.335, 7.849], [-10.767, 2.651, 7.857], [-0.008, 5.338, 7.86], [-6.158, 5.333, 7.89], [-7.677, 2.665, 7.884], [-3.078, 5.33, 7.905], [-4.619, 2.683, 9.705], [-1.532, 2.681, 9.71], [-9.235, 5.338, 9.735], [-0.004, 0.012, 9.763], [-10.762, 2.622, 9.756], [-6.176, 5.333, 9.799], [-7.661, 2.66, 9.79], [-3.077, 5.332, 9.843], [-10.765, 4.441, 10.258], [-3.079, 1.823, 10.334], [-7.723, 4.44, 10.428], [-4.647, 4.434, 10.452], [-6.106, 1.783, 10.464], [-1.512, 4.431, 10.474], [-0.063, 1.772, 10.452], [-9.181, 1.763, 10.452], [-10.869, 3.025, 12.081], [-3.126, 2.696, 12.52], [-8.319, 4.068, 12.646], [-5.34, 1.478, 12.72], [-5.107, 4.073, 12.756], [-1.138, 4.067, 12.803], [-8.639, 1.465, 12.766], [-0.834, 1.447, 12.794], [-10.857, 0.03, 13.469], [-3.071, 0.15, 14.018], [-6.92, 0.124, 14.428], [-6.932, 2.755, 14.726], [-11.064, 2.491, 14.651], [-2.886, 2.729, 14.853], [-0.84, 1.123, 15.924], [-9.047, 1.065, 15.924], [-0.694, 3.864, 15.776], [-9.113, 3.767, 15.871], [-4.871, 1.089, 15.998], [-4.922, 3.797, 16.104], [-11.079, 4.811, 17.347], [-2.761, 4.775, 17.282], [-7.044, 4.799, 17.318], [-11.103, 2.083, 17.556], [-2.813, 2.065, 17.664], [-7.002, 2.077, 17.595], [-0.781, 3.447, 18.849], [-4.925, 3.43, 18.853], [-9.048, 3.439, 18.804], [-0.791, 0.784, 18.988], [-4.924, 0.772, 18.939], [-9.048, 0.791, 18.957], [-11.048, 4.748, 20.187], [-2.865, 4.748, 20.136], [-7.001, 4.751, 20.14], [-11.051, 2.148, 20.487], [-2.867, 2.145, 20.508], [-6.995, 2.149, 20.461], [-0.803, 3.763, 21.828], [-4.948, 3.757, 21.815], [-9.01, 3.762, 21.849], [-0.795, 1.1, 21.83], [-4.952, 1.096, 21.802], [-9.012, 1.11, 21.864], [-11.054, 0.033, 23.188], [-2.881, 0.032, 23.1], [-6.974, 0.034, 23.193], [-11.077, 2.759, 23.562], [-2.872, 2.758, 23.494], [-6.961, 2.759, 23.563], [-0.849, 1.386, 24.672], [-4.893, 1.384, 24.67], [-9.017, 1.429, 24.763], [-0.855, 4.06, 24.799], [-4.884, 4.058, 24.799], [-9.018, 4.096, 24.836], [-11.123, 0.092, 26.036], [-2.871, 0.055, 26.016], [-6.918, 0.094, 26.039], [-11.282, 2.737, 26.455], [-2.874, 2.716, 26.425], [-6.754, 2.739, 26.458]]}}], "notes_on_the_results": {"notes": ["the chemical potentials given are in the middle of the range that the two crystals allow; the search could add or remove atoms at those, as if from a reservoir, and the interface energy includes what that gained; had the two crystals been their only source, with pure elements left over, the same cells would give about 2.1 J/m², or less if those elements reacted in turn"]}, "run_times": ["structure search with the learned potential PET-MAD (233 atoms): 1,471 s on 16 vCPUs (AMD EPYC).", "r²SCAN relaxation in our DFT code (233 atoms): 438 s on 16 vCPUs (AMD EPYC).", "r²SCAN single point in our DFT code (233 atoms): 977 s on 16 vCPUs (AMD EPYC)."]}